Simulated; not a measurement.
{"formula": "Mo2CrSi6", "space_group": "C222", "property": "relaxed structure and formation energy", "method": {"name": "r²SCAN", "program": "dft", "known_error": "On alloys and other crystals with few anions or none in our tests, it missed measured formation enthalpies by 0.05 eV per atom and volumes by 1.5% on average. Its competing phases and elements may have used any of our builds. Put on one zero, their energies agreed within 0.13 meV per atom in nine of ten, but about one magnetic run in fifty ended in another state."}, "notes": ["A learned potential took the relaxation's first steps, and DFT finished it. No distortion of lower symmetry was looked for, except any that an order of spins or orbitals brings, so the crystal may be unstable against one.", "The hull is built from a list of measured and predicted phases of these elements, in the same method. Most of those were relaxed by a learned potential and then loosely by DFT, which in a few left the potential's cell as it was.", "In our tests the cohesive energies of 22 transition metals missed by 0.4 eV per atom on average, and a compound carries its elements' errors in proportion.", "A label such as Si1 counts that element's sites, in the structure's order.", "The formation energy is relative to bcc Mo, antiferromagnetic bcc Cr and diamond Si.", "Our list of phases has no other structure of this formula, so none was compared.", "r²SCAN puts the magnetic metals Cr, Fe and Co too low in energy beside many of their compounds, so one that has been made can seem unstable, most of all where that element is among its competing phases. In our tests, the formation energies of CoSb, Co₂P, Zr₂Co, HfCo₂, FeGe, FeSi and Cr₃Si lay about 0.1 to 0.2 eV per atom above measured ones, but those of Pt's alloys with Cr or Fe (CrPt₃, FePt, FePt₃ and Fe₃Pt) lay about as far below.", "In an intermetallic compound, boride, carbide or silicide of a transition metal, the gap in r²SCAN can be too wide as well as too narrow."], "caution": "Some of these results are doubtful; see the notes after them.", "values": {"formation_energy_eV_per_atom": -0.355, "energy_above_hull_meV_per_atom": 49, "cohesive_energy_eV_per_atom": 5.11, "band_gap_eV": 0.22, "gap_is_direct": false, "least_direct_gap_eV": 0.48, "density_g_per_cm3": 5.95, "volume_Å3_per_atom": 12.79, "magnetic_order": "none", "dimensions_of_bonding": 3, "is_polar": false, "nearest_neighbours_Å": {"Cr–Si": 2.49, "Si–Si": 2.49, "Mo–Si": 2.53}, "neighbours": {"Mo": "10 Si at 2.53 to 2.62 Å, 2 Cr at 3.13 Å and 2 Mo at 3.14 Å", "Cr": "10 Si (4 at 2.49, 4 at 2.59 and 2 at 2.67 Å) and 4 Mo at 3.13 Å", "Si1": "5 Si (2 at 2.49, 1 at 2.55 and 2 at 2.65 Å), 2 Mo at 2.53 Å and 3 Cr (2 at 2.59 and 1 at 2.67 Å)", "Si2": "1 Cr at 2.49 Å, 5 Si at 2.49 to 2.67 Å and 4 Mo (1 at 2.58, 1 at 2.61 and 2 at 2.62 Å)"}, "lowest_mixture_of_other_formulas": [{"formula": "MoSi2", "space_group": "I4/mmm", "share_of_atoms": 0.667, "formation_energy_eV_per_atom": -0.471, "structure_is_from": "the Materials Project"}, {"formula": "CrSi2", "space_group": "I4/mmm", "share_of_atoms": 0.333, "formation_energy_eV_per_atom": -0.267, "structure_is_from": "the Materials Project"}], "energy_above_that_mixture_meV_per_atom": 49}, "structure": {"cell": {"a": 4.505, "b": 7.878, "c": 6.486}, "sites": [["Mo", "4k", 0.25, 0.25, 0.6684], ["Cr", "2a", 0, 0, 0], ["Si", "4g", 0, 0.3383, 0], ["Si", "8l", 0.2497, 0.0807, 0.3275]], "relaxed_in": "r²SCAN", "before_relaxation": {"source": "a calculated one from the Alexandria database", "space_group": "C222", "cell": {"a": 4.538, "b": 7.931, "c": 6.529}, "sites": [["Mo", "4k", 0.25, 0.25, 0.6685], ["Cr", "2a", 0, 0, 0], ["Si", "4g", 0, 0.338, 0], ["Si", "8l", 0.2497, 0.0808, 0.3277]]}}, "notes_on_the_results": {"notes": ["With a gap as narrow as this crystal's, r²SCAN can put the wrong valley lowest, as it does in Ge.", "The CrSi₂ in the mixture lies 21 meV per atom below a measured form, which is in space group P6_422 (COD 1532201).", "No lower state came from starting with parallel or opposed spins.", "The band gap is indirect, from the zone-boundary point k = (0, 1, 0.5) to the zone-boundary point k = (0, 1, 0). The least direct gap lies at the zone-boundary point k = (0, 1, 0.5). Here k is in the reciprocal axes of the conventional cell."]}, "run_times": {"relaxation_and_ground_state": ["The learned potential PET-OMat, first guess at the structure, which DFT may not use (9 atoms): 8 s on 4 vCPUs (AMD EPYC).", "r²SCAN single point, 7 runs (9 atoms): from 6 s (96 k-points, light settings) to 22 s (240 k-points, spin-polarised, light settings) on 4 vCPUs (AMD EPYC), summing to 95 s.", "r²SCAN single point, 3 runs (18 atoms, spin-polarised, light settings): from 12 s (120 k-points) to 21 s (150 k-points) on 16 vCPUs (AMD EPYC), summing to 48 s.", "r²SCAN relaxation (9 atoms, 180 k-points, 6 steps): 16 s on 4 vCPUs (AMD EPYC).", "r²SCAN single point with band energies, 3 runs (9 atoms, 192 k-points): from 10 s (bands at 8 k-points) to 19 s (bands at 189 k-points) on 4 vCPUs (AMD EPYC), summing to 41 s.", "Together these used 23 vCPU-minutes."]}}